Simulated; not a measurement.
{"formula": "GeO", "space_group": "Pmn2_1", "property": "spontaneous polarisation and its reversal", "method": {"name": "r²SCAN+rVV10, by the Berry phase along a path from a relaxed non-polar structure, at 0 K", "program": "The DFT code, with our own scripts for that structure, the path, the branch and the barrier", "known_error": "In our tests on 22 ferroelectric phases, the polarisation at 0 K was typically 28% from the one measured at finite temperature and usually too high, by half or more in all five with barriers under 5 meV per atom. At worst it was 6.6 times the measured one in SrBi₂Ta₂O₉ and 3.5 times in Sn₂P₂S₆, or 1.9 and 2.3 times other published values, which we took up only after seeing those misses. No measurement tests the barrier or the field."}, "notes": ["The polarisation is the change from the reference, a non-polar structure halfway to the reversed crystal, on the one branch that the Berry phase follows over 6 points of a path from there to the crystal, which are interpolated and not relaxed. It is the charge that this route carries, and one that moves other atoms, or turns whole molecules, can give another size or the opposite sign.", "The reference was relaxed with its symmetry held, and is given with its own axes, origin and order of sites.", "The shifts of the crystal's sites run from the reference to the crystal, and are measured from the mean of the O atoms.", "The reference is the top of the path. Another route could be easier.", "Of two far references that were found, DFT was given only the one that a learned potential, PET-OMat, chose after relaxing each itself. No value here is the potential's.", "References were sought only in the crystal's primitive cell. An antipolar order that needs a larger cell wasn't tried, and could lie far lower, even below the crystal.", "The remaining notes are on the crystal's structure and ground state.", "The gap in r²SCAN+rVV10 is typically 20 to 30% too narrow, by our tests."], "caution": "Some of these results are doubtful; see the notes after them.", "structure": {"cell": {"a": 2.962, "b": 4.49, "c": 4.608}, "sites": [["Ge", "2a", 0, 0.2353, 0], ["O", "2a", 0, 0.988, 0.3402]], "relaxed_in": "r²SCAN+rVV10", "starting_structure": "a calculated one from the Alexandria database"}, "values": {"spontaneous_polarisation_μC_per_cm2": 75.0, "switching_barrier_upper_bound_meV_per_atom": 73.8, "polar_well_depth_upper_bound_meV_per_atom": 73.8, "ideal_switching_field_upper_bound_MV_per_cm": null, "its_components_along_the_axes_μC_per_cm2": {"c": 75.0}, "quanta_between_branches_μC_per_cm2": {"c": 120}, "shifts_along_the_polarisation_Å": {"Ge": 0.74, "O": 0.0}, "reference_band_gap_eV": 1.02, "reference_energy_above_the_crystal_meV_per_atom": 73.8, "reference_structure": {"space_group": "Pmmn", "origin_choice": 2, "cell": {"a": 3.132, "b": 3.992, "c": 4.514}, "sites": [["Ge", "2a", 0.25, 0.25, 0.2262], ["O", "2b", 0.25, 0.75, 0.0388]]}}, "ground_state": {"method": "r²SCAN+rVV10", "program": "dft", "energy_above_hull_meV_per_atom": 212, "magnetic_order": "none"}, "notes_on_the_results": {"notes": ["No switching field is given, since the polarisation, as interpolated over 4 even steps, grows only slowly along part of the path, or falls there.", "The path has a gap at every point that was calculated.", "Another reference, in space group P2/c, lies 292 meV per atom above the crystal. It gives no polarisation, since it has no gap, or one under 0.15 eV, in r²SCAN+rVV10 (whose gaps are usually too narrow).", "The search went on to far references, which take a large shear, or a shift of over 1.2 Å for some atom or 0.56 Å as a root mean square. Their paths' values are printed only for comparison, since a real crystal may well not switch by so long a route.", "A far one, in space group C222_1, lies 265 meV per atom above the crystal. Its unrelaxed path's barrier is 265 meV per atom, and it carries 45.5 μC/cm².", "The remaining notes are on the crystal's structure and ground state.", "Another structure of this formula, one built by analogy with a form of PbO, in space group Pca2_1, lies 42 meV per atom below the crystal."]}, "run_times": {"this_property": ["r²SCAN+rVV10 relaxation, 8 runs (4 atoms): from 10 s (160 k-points, 6 steps) to 24 s (600 k-points, 8 steps) on 4 vCPUs (AMD EPYC), summing to 1.9 min.", "r²SCAN+rVV10 relaxation, 2 runs (4 atoms, 8 steps): 11 s (540 k-points) and 29 s (3,000 k-points) on 16 vCPUs (AMD EPYC).", "r²SCAN+rVV10 single point with band energies, 4 runs (4 atoms): from 5 s (160 k-points, bands at 17 k-points) to 11 s (360 k-points, bands at 302 k-points) on 4 vCPUs (AMD EPYC), summing to 28 s.", "r²SCAN+rVV10 single point with Berry-phase polarisation, 8 runs (4 atoms): from 13 s (1,800 k-points) to 18 s (2,250 k-points) on 4 vCPUs (AMD EPYC), summing to 2.2 min.", "r²SCAN+rVV10 single point with Berry-phase polarisation, 7 runs (4 atoms, 2,250 k-points): 9 to 14 s each on 16 vCPUs (AMD EPYC), summing to 81 s.", "The learned potential PET-OMat, screening of polarisation-switching paths (4 atoms, 2 paths): 8 s on 4 vCPUs (Intel Xeon).", "Together these used 51 vCPU-minutes."]}}